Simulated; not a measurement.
{"formula": "BaTaNbS6", "space_group": "P3", "property": "band gap", "method": {"name": "HSE06, without phonons or spin–orbit coupling, but for the values that name the coupling", "program": "dft", "known_error": "In our tests on 150 semiconductors to which it gave 1 to 4 eV, HSE06 missed the measured gap by 0.3 eV on average, and was up to about 1 eV too narrow in ionic ones."}, "notes": ["HSE06's band edges were sought on its k-mesh, at points where the ground state's bands lie at or near their edges, and where its own levels pointed to a narrower gap. So a place that symmetry doesn't fix is usually taken from those bands, and is only rough.", "The change that spin–orbit coupling makes to the gap is from HSE06 made self-consistent with it.", "In our tests on 16 gaps under 4 eV, HSE06 with the coupling was 0.2 eV narrower than measured on average, and it can be 1 eV narrower in an ionic crystal.", "Coordinates of k are in the reciprocal axes of the conventional cell."], "caution": "The crystal's structure or ground state is in some doubt; see the notes after the results.", "values": {"band_gap_eV": 1.8, "gap_type": "indirect", "valence_top_at": "Γ", "conduction_bottom_at": "M", "least_direct_gap_eV": 2.01, "least_direct_gap_at": "near k = (0, 0.32, 0.02)", "band_gap_with_spin_orbit_eV": 1.73, "least_direct_gap_with_spin_orbit_eV": 1.94}, "structure": {"cell": {"a": 6.335, "c": 6.305}, "sites": [["Ba", "1a", 0, 0, 0], ["Ta", "1b", "1/3", "2/3", 0.3879], ["Nb", "1c", "2/3", "1/3", 0.4125], ["S", "3d", 0.0043, 0.3545, 0.6054], ["S", "3d", 0.478, 0.4741, 0.1413]], "relaxed_in": "r²SCAN+rVV10", "starting_structure": "a calculated one from the Alexandria database"}, "ground_state": {"method": "r²SCAN+rVV10", "program": "dft", "energy_above_hull_meV_per_atom": 69, "band_gap_eV": 1.28, "band_gap_with_spin_orbit_eV": 1.22, "magnetic_order": "none"}, "notes_on_the_results": {"notes": ["The remaining notes are on the crystal's structure and ground state.", "The crystal's relaxation moved far from the starting structure."]}, "run_times": {"this_property": ["HSE06 single point with band energies, 2 runs (9 atoms): 17 s (18 k-points, bands at 2 k-points) and 31 s (81 k-points, bands at 4 k-points) on 16 vCPUs (AMD EPYC).", "HSE06+SOC single point with band energies (9 atoms, 18 k-points, bands at 2 k-points): 1.8 min on 16 vCPUs (AMD EPYC).", "Together these used 42 vCPU-minutes."]}}